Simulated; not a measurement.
{"formula": "Mo3Se4", "space_group": "R-3", "property": "plasma frequency and Fermi velocity", "method": {"name": "r²SCAN", "program": "The DFT code and BoltzTraP2 26.3.1", "known_error": "In our tests on 28 metals, its plasma frequencies missed the measured ones by 13% in the median and were mostly too high, most of all in the magnets Fe and FeSn, at 1.7 and 2.6 times the measured."}, "notes": ["BoltzTraP2 interpolated the bands from 2682 irreducible k-points. The sums over the Fermi surface are at 300 K, without spin–orbit coupling. The plasma frequency is Drude's, unscreened. All electrons are taken to have one mean free path λ, which isn't calculated. Correlations that make electrons heavier are left out."], "caution": "Some of these results are doubtful; see the notes after them.", "values": {"plasma_frequency_eV": 0.98, "rms_fermi_velocity_1e5_m_per_s": 1.44, "resistivity_times_mean_free_path_1e-16_ohm_m2": 83.5, "lowest_plasma_frequency_eV": 0.7, "highest_plasma_frequency_eV": 1.09, "resistivity_times_mean_free_path_along_best_axis_1e-16_ohm_m2": 70.5, "resistivity_times_mean_free_path_along_worst_axis_1e-16_ohm_m2": 133}, "structure": {"cell": {"a": 9.735, "c": 11.356}, "sites": [["Mo", "18f", 0.0149, 0.164, 0.3994], ["Se", "6c", 0, 0, 0.2206], ["Se", "18f", 0.0118, 0.3753, 0.2501]], "relaxed_in": "r²SCAN", "starting_structure": "a measured one from the Crystallography Open Database"}, "ground_state": {"method": "r²SCAN", "program": "dft", "energy_above_hull_meV_per_atom": 38, "magnetic_order": "none"}, "notes_on_the_results": {"notes": ["The plasma frequency is 1.09 eV in the ab plane and 0.70 along c, with a root mean square of 0.98.", "The resistivity times λ is 70.5 × 10⁻¹⁶ Ω m² in the ab plane and 133 along c, with a harmonic mean of 83.5.", "A check of the slopes at some points suggests that the interpolation makes the plasma frequency about 5% too low.", "The remaining notes are on the crystal's structure and ground state.", "Its volume ends 5% larger than in the measured structure from which it began, which is beyond the usual error."]}, "run_times": {"this_property": ["r²SCAN single point with band energies, 11 runs (14 atoms, 160 k-points): from 15 s (bands at 46 k-points) to 2.1 min (bands at 894 k-points) on 16 vCPUs, summing to 12 min.", "BoltzTraP2, band interpolation and Boltzmann transport, 5 runs (14 atoms, 5 bands): from 2 s (46 irreducible k-points) to 50 s (2,682 irreducible k-points) on 4 vCPUs (AMD EPYC), summing to 64 s.", "Together these used 3.2 vCPU-hours."]}}